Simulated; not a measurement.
{"formula": "Sc2Ru12Si7", "space_group": "P-6", "property": "Bader charges", "method": {"name": "r²SCAN, with Bader's analysis of the density", "program": "our DFT code", "known_error": "In our tests on over 100 crystals, our DFT code's and VASP's mean charges of an element differed by 0.01 e in the median, and by about 0.3 e at most, in perchlorates, where our DFT code's match a calculation with all the electrons."}, "notes": ["Sites are numbered by element in the order of the structure's list, and are given only where an element's atoms differ by 0.05 e or more.", "A Bader charge is not an oxidation state: in a salt it's usually smaller, and in an alloy it also counts how the atoms share the space.", "Our own script averages the atoms' charges, and gives any maximum of the density on a bond between two like atoms of a non-metal or metalloid to those atoms.", "Electrons between the atoms, as in an electride, count as an atom's unless the density has a maximum there."], "structure": {"cell": {"a": 9.46, "c": 3.891}, "sites": [["Sc", "1a", 0, 0, 0], ["Sc", "1d", "1/3", "2/3", 0.5], ["Ru", "3j", 0.0965, 0.39, 0], ["Ru", "3j", 0.3879, 0.2107, 0], ["Ru", "3k", 0.0512, 0.7654, 0.5], ["Ru", "3k", 0.5543, 0.1248, 0.5], ["Si", "1e", "2/3", "1/3", 0], ["Si", "3j", 0.0789, 0.6251, 0], ["Si", "3k", 0.2644, 0.0429, 0.5]], "relaxed_in": "r²SCAN", "starting_structure": "a calculated one from the Alexandria database"}, "values": {"mean_charges_e": {"Sc": 1.69, "Ru": -0.65, "Si": 0.63}, "charges_of_unlike_sites_e": {"Ru1": -0.92, "Ru2": -0.8, "Ru3": -0.73, "Ru4": -0.15, "Si1": 1.14, "Si2": 0.61, "Si3": 0.49}, "mean_basin_volumes_Å3": {"Sc": 11.3, "Ru": 16.8, "Si": 11.0}}, "ground_state": {"method": "r²SCAN", "program": "our DFT code", "energy_above_hull_meV_per_atom": 93, "magnetic_order": "none"}, "run_times": {"this_property": ["Our DFT code, r²SCAN single point with Bader charges (21 atoms, 351 k-points): 54 s on 16 vCPUs (AMD EPYC)."]}}